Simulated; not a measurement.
{"formula": "Bi2Sn4Se7", "space_group": "C2/m", "property": "Seebeck coefficient against doping and temperature", "of": {"carriers": "holes"}, "method": {"name": "Boltzmann equation at a constant relaxation time, on HSE06's bands with spin–orbit coupling, as our own script fitted them to its levels and r²SCAN's", "program": "The DFT code and BoltzTraP2 26.3.1", "known_error": "In our tests on five undoped semimetals at 300 K, it had the wrong sign in two, and missed the measured coefficients by 8 to 79 μV/K, while it gave another, Fe₂VAl, a false gap of about 1 eV. In later tests with the DFT code on ScAs and WSi₂, whose bands overlap by over 1 eV, it had the right signs, and missed their small coefficients by up to 7 μV/K. In our tests on 16 doped crystals with gaps under 1 eV in r²SCAN, it missed 66 measured coefficients by 20 μV/K in the median, and nine in ten by under 70. Our checks add no k-points between the lines that a note describes, so a value can occasionally be off by several times what they show, above all where many bands cross near an edge, as in a supercell."}, "notes": ["Each mass is that of one parabolic band with as many holes and the same conductivity or Seebeck coefficient. Those are of the holes alone, and count the undoped crystal's own among them.", "The values without an axis are for grains of all orientations side by side. In so low a symmetry the axes are the conductivity's principal ones, which are found anew at each doping and temperature.", "While one sign of carrier conducts, the coefficient depends on how the relaxation time changes with energy, and not on its length. The second set of values has scattering in proportion to the density of states, which in doped crystals missed measurements by more, nearly always falling short, and sometimes had the wrong sign. Among undoped semimetals it had the measured sign in CoSi, NbP, NbAs, TaAs and ScAs, but on r²SCAN's bands not in Fe₂VAl.", "Doping only moves the Fermi level in the static crystal's bands, which is crude at 10²¹ per cm³. Phonon drag and polarons are left out, and whether the crystal can be so doped or so heated isn't calculated."], "caution": "Some of these results are doubtful; see the notes after them.", "values": {"net_doping_per_cm3": [1e+18, 1e+19, 1e+20, 1e+21], "seebeck_coefficient_microvolt_per_K": {"300 K": [-57, -42, 72, 16], "600 K": [-49, -45, 2, 47], "900 K": [-41, -39, -18, 65]}, "seebeck_coefficient_with_scattering_by_density_of_states_microvolt_per_K": {"300 K": [-16, -17, -24, 17], "600 K": [-29, -29, -24, 29], "900 K": [-34, -33, -28, 24]}, "seebeck_coefficient_by_axis_microvolt_per_K": {"best conducting": {"300 K": [-78, -65, 73, 20], "600 K": [-57, -53, -2, 49], "900 K": [-42, -40, -18, 64]}, "second": {"300 K": [-53, -34, 57, 21], "600 K": [-79, -76, -39, 55], "900 K": [-88, -86, -73, 82]}, "third": {"300 K": [32, 43, 86, -18], "600 K": [37, 41, 71, 20], "900 K": [42, 44, 61, 45]}}, "conductivity_over_relaxation_time_1e18_per_ohm_m_s": {"300 K": [9.6, 9.3, 11, 39], "600 K": [19, 18, 18, 39], "900 K": [26, 26, 25, 39]}, "conductivity_over_relaxation_time_by_axis_1e18_per_ohm_m_s": {"best conducting": {"300 K": [18, 17, 19, 83], "600 K": [36, 35, 33, 80], "900 K": [51, 51, 49, 79]}, "second": {"300 K": [6.5, 6.4, 8.3, 23], "600 K": [13, 12, 11, 23], "900 K": [17, 17, 16, 24]}, "third": {"300 K": [4.1, 4.3, 7.1, 12], "600 K": [7.4, 7.5, 8.6, 13], "900 K": [10, 10, 11, 15]}}, "undoped_seebeck_coefficient_microvolt_per_K": {"300 K": -58, "600 K": -50, "900 K": -41}, "undoped_seebeck_coefficient_with_scattering_by_density_of_states_microvolt_per_K": {"300 K": -16, "600 K": -29, "900 K": -34}, "undoped_seebeck_coefficient_by_axis_microvolt_per_K": {"best conducting": {"300 K": -79, "600 K": -57, "900 K": -42}, "second": {"300 K": -55, "600 K": -79, "900 K": -88}, "third": {"300 K": 30, "600 K": 37, "900 K": 41}}, "undoped_conductivity_over_relaxation_time_1e18_per_ohm_m_s": {"300 K": 9.7, "600 K": 19, "900 K": 26}, "undoped_conductivity_over_relaxation_time_by_axis_1e18_per_ohm_m_s": {"best conducting": {"300 K": 18, "600 K": 36, "900 K": 51}, "second": {"300 K": 6.5, "600 K": 13, "900 K": 17}, "third": {"300 K": 4.1, "600 K": 7.4, "900 K": 10}}, "undoped_carriers_of_each_sign_per_cm3": {"300 K": 2.9e+19, "600 K": 9.3e+19, "900 K": 1.8e+20}, "fermi_level_below_the_valence_band_top_eV": {"300 K": [0.08, 0.08, 0.13, 0.31], "600 K": [0.08, 0.08, 0.11, 0.3], "900 K": [0.08, 0.08, 0.1, 0.3]}, "conductivity_mass_in_electron_masses": {"300 K": [0.21, 0.21, 0.29, 0.71], "600 K": [0.37, 0.37, 0.4, 0.73], "900 K": [0.5, 0.5, 0.52, 0.76]}, "seebeck_mass_in_electron_masses": {"300 K": [0.6, 0.63, 0.94, 0.54], "600 K": [0.9, 0.91, 0.94, 0.85], "900 K": [0.95, 0.95, 0.96, 0.97]}, "highest_power_factor_over_relaxation_time_1e10_W_per_m_K2_s": {"300 K": 10, "600 K": 11, "900 K": 17}, "doping_at_that_power_factor_per_cm3": {"300 K": 2e+20, "600 K": 5e+20, "900 K": 1e+21}, "seebeck_coefficient_at_that_power_factor_microvolt_per_K": {"300 K": 75, "600 K": 62, "900 K": 65}, "overlap_of_these_bands_eV": 0.11}, "structure": {"cell": {"a": 13.391, "b": 5.937, "c": 9.414, "beta": 98.72}, "sites": [["Bi", "4i", 0.2109, 0, 0.1452], ["Sn", "4i", 0.0744, 0, 0.7337], ["Sn", "4i", 0.3586, 0, 0.5577], ["Se", "2a", 0, 0, 0], ["Se", "4i", 0.1475, 0, 0.4314], ["Se", "4i", 0.2819, 0, 0.8661], ["Se", "4i", 0.4202, 0, 0.2858]], "relaxed_in": "r²SCAN+rVV10", "starting_structure": "a calculated one from the Materials Project"}, "ground_state": {"method": "r²SCAN+rVV10", "program": "dft", "energy_above_hull_meV_per_atom": 58, "magnetic_order": "none"}, "notes_on_the_results": {"notes": ["The bands are r²SCAN's, corrected by a fit to HSE06's own levels at 36 k-points. Near the edges the fit misses a point that is left out of it by about 3 meV, on average.", "The bands have an overlap of 0.11 eV. A narrow gap or an overlap can change much with the method, and these results with it. HSE06 was made self-consistent on a thin k-mesh, which can widen a narrow gap by about 0.05 eV.", "Within 0.3 eV of their top, the valence bands have maxima at a point near k = (0, 0.5, 0.5) (2 valleys), at the zone-boundary point k = (0.5, 0.5, −0.5) (2 valleys), at a point near k = (0.36, 0.47, −0.17) (4 valleys, 0.08 eV lower) and at a point near k = (0, 0.56, 0) (2 valleys, 0.10 eV lower). Here k is in the reciprocal axes of the conventional cell. Valleys with a barrier of under 15 meV between them count as one. Where two bands cross, the interpolation can make the crossing look like a valley.", "The sums count the calculated bands' states within 1.2 eV of the band edges, with BoltzTraP2's limit on the Fermi function's argument (fd._FD_XMAX) set to 60. For the second set, our script finds the mean squared velocity at each energy in bins of 0.005 meV, on up to eight randomly shifted k-meshes.", "BoltzTraP2 interpolated the bands from 2,999 k-points that symmetry leaves distinct, and misses further points near the edges by about 1 meV. The crystal's lattice planes lie up to 9.3 Å apart, so each k-point near a band edge was put on a line of 16 across the zone, at right angles to those planes. As a check, the sums were repeated with lines of half as many, and with a Fourier series that is smoother from one line to the next, and on a coarser mesh of the interpolated bands, each time with other random shifts. That changes the given tables of Seebeck coefficients and conductivities by 2% or less, with a coefficient's size taken as at least 86 μV/K and at most 500.", "If the real crystal has a gap, even HSE06 may leave it too narrow or closed, since the structure was relaxed without one, which can move the bonds that set it.", "The undoped crystal's own electrons and holes change the coefficient by 10 μV/K or more up to 10²⁰ per cm³ at 300 K, up to 10²⁰ at 600 K and up to 10²¹ at 900 K, and the second set's often at heavier doping and lower temperature too. Those values, of which some even have their sign reversed, hang on the overlap, and on giving electrons and holes the same relaxation time.", "The undoped values hang on the overlap, and the coefficient above all on the assumption that electrons and holes have the same relaxation time.", "The highest power factor is sought among the dopings of 10¹⁷ to 10²¹ per cm³ that give the coefficient the carriers' own sign, and leave the Fermi level within 0.5 eV of the overlap. At 900 K it is still rising at one of those limits. At 300, 600 and 900 K its coefficient is under 100 μV/K in size, so the carriers' own conduction of heat would leave a poor thermoelectric.", "The remaining notes are on the crystal's structure and ground state.", "The ground state's bands, in r²SCAN+rVV10, touch or overlap only slightly, and that functional can close a real gap."]}, "run_times": {"this_property": ["r²SCAN single point, 3 runs (13 atoms): from 8 s (30 k-points) to 33 s (240 k-points) on 4 vCPUs, summing to 59 s.", "r²SCAN single point with band energies, 2 runs (13 atoms, 120 k-points): 26 s (bands at 37 k-points) and 2.5 min (bands at 164 k-points) on 4 vCPUs.", "r²SCAN+SOC single point with band energies, 15 runs (13 atoms, 162 k-points): from 27 s (bands at 22 k-points) to 3.4 min (bands at 68 k-points) on 16 vCPUs, summing to 24 min.", "Gaussian-process model of a hybrid's correction to the bands, 3 runs: 1 to 2 s each on 4 vCPUs (AMD EPYC), summing to 5 s.", "HSE06+SOC single point with band energies, 5 runs (13 atoms, 15 k-points, bands at 6 k-points, light settings): 82 s to 2.5 min each on 32 vCPUs (Intel Xeon), summing to 9.6 min.", "r²SCAN+SOC single point with band energies, 30 runs (13 atoms, 162 k-points): from 76 s to 13 min (both of those: bands at 77 k-points) on 16 vCPUs (Intel Xeon), summing to 1.7 h.", "BoltzTraP2, band interpolation and Boltzmann transport, 2 runs (13 atoms, 8 bands, 2,999 irreducible k-points): 1.8 to 1.9 min each on 16 vCPUs.", "BoltzTraP2, band interpolation and Boltzmann transport, 2 runs (13 atoms, 8 bands): 70 s (2,167 irreducible k-points) and 73 s (2,999 irreducible k-points) on 4 vCPUs (AMD EPYC).", "BoltzTraP2, band interpolation and search for valleys (13 atoms, 8 bands, 698 irreducible k-points): 15 s on 4 vCPUs (AMD EPYC).", "Together these used 40 vCPU-hours."]}}